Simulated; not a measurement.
{"formula": "Ba2Zn2AsPO", "space_group": "Cm", "property": "refractive index and optical absorption", "method": {"name": "r²SCAN by independent particles, moved to HSE06's gap, without excitons, local fields, phonons or spin–orbit coupling", "program": "dft", "known_error": "In our tests on 54 crystals with direct gaps over 1.2 eV, it missed the refractive index measured below the gap by 3% on average, while Abbe numbers were about a quarter too high, and absorption near the edge was often only half the measured."}, "notes": ["The onsets share the error of HSE06's gap. In our tests on 150 semiconductors to which it gave 1 to 4 eV, HSE06 missed the measured gap by 0.3 eV on average, and was up to about 1 eV too narrow in ionic ones.", "Coordinates of k are in the reciprocal axes of the conventional cell.", "The remaining notes are on the crystal's structure and ground state.", "The gap of an oxide of Zn, Cd, In or tetravalent Sn in r²SCAN is often half the real one."], "caution": "Some of these results are doubtful; see the notes after them.", "structure": {"cell": {"a": 12.127, "b": 4.076, "c": 7.43, "beta": 122.44}, "sites": [["Ba", "2a", 0, 0, 0], ["Ba", "2a", 0.0906, 0, 0.5762], ["Zn", "2a", 0.3505, 0, 0.1974], ["Zn", "2a", 0.7364, 0, 0.3608], ["As", "2a", 0.355, 0, 0.5588], ["P", "2a", 0.7386, 0, 0.023], ["O", "2a", 0.5437, 0, 0.2831]], "relaxed_in": "r²SCAN", "starting_structure": "a calculated one from the Open Quantum Materials Database"}, "values": {"refractive_index_at_long_wavelengths": 2.81, "electronic_permittivity": 7.9, "refractive_index_at_589_nm": 3.24, "refractive_index_at_589_nm_by_polarisation": {"nearly perpendicular to the bc plane": 2.98, "at 3° from c": 3.35, "along b": 3.38}, "birefringence_at_long_wavelengths": 0.245, "birefringence_at_589_nm": 0.406, "abbe_number": null, "onset_of_direct_absorption_at_1_per_μm_eV": 2.05, "onset_above_band_gap_eV": 0.49, "onset_of_direct_absorption_at_10_per_μm_eV": 2.72, "direct_absorption_at_589_nm_per_μm": 1.7, "efficiency_of_an_ideal_solar_cell_0.5_μm_thick_by_direct_absorption_percent": 18.7}, "ground_state": {"method": "r²SCAN", "program": "dft", "energy_above_hull_meV_per_atom": 37, "magnetic_order": "none"}, "notes_on_the_results": {"notes": ["Every transition is moved up by 0.37 eV, which makes the least direct gap 1.56 eV, as in HSE06. That is also its band gap.", "The transition across r²SCAN's least direct gap, at the zone-boundary point k = (1, 0, 0), is weak: its Kane energy 2|p|²/m is 0.08 eV, as a mean over polarisations. The first transition at that point whose mean Kane energy is 1 eV or more lies 1.10 eV higher.", "Direct absorption that is under 1 per μm, but can still matter in a thick piece, begins at the least direct gap of 1.56 eV.", "Some polarisation reaches 1 per μm at 1.85 eV, and at 2.49 eV all of them do, a spread of 0.64 eV. The first polarisation lies along b and the last at 51° from a, 90° apart.", "Up to 9 eV, the mean ε₂, smoothed, has a peak of 12 at 4.3 eV.", "Light of 589 nm lies above the direct gap, so the index there is the real part of a complex one, which we haven't tested and which can change fast with the wavelength. The mean index rises by 0.3338 from 656 to 486 nm, for an Abbe number of 6.7, which doesn't count, since the crystal absorbs at or near those wavelengths.", "Sunlight (AM1.5G) offers 27.0 mA/cm² above the band gap of 1.56 eV, of which a film 500 nm thick on a mirror, with no reflection at its front, absorbs 16.3. With only the radiative loss of a perfect absorber with that gap, a film's efficiency would be 18.7%."]}, "run_times": {"this_property": ["HSE06 single point with band energies (7 atoms, 108 k-points, bands at 2 k-points): 29 s on 16 vCPUs (AMD EPYC).", "r²SCAN single point with independent-particle optics, 2 runs (7 atoms, 108 k-points): 24 s (1 k-point for the optics, 21 empty bands) and 6.3 min (40 empty bands) on 4 vCPUs (AMD EPYC).", "Together these used 35 vCPU-minutes."]}}